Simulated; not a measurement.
{"material": "A free film of monoclinic (P2₁/c) HfO2 with (011) faces, 8 layers of cations thick, with its lattice free, bare", "series": ["A free film of monoclinic (P2₁/c) HfO2 with (011) faces, 8 layers of cations thick, bare. What changes is the strain.", "A free film of a compound in the phase monoclinic (P2₁/c) with (011) faces, 8 layers of cations thick, with its lattice free, bare. What changes is the compound.", "A free film of HfO2 with faces that come from the fluorite cube's {110}, 8 layers of cations thick, with its lattice free, bare. What changes is the phase and its face."], "method": "Plane-wave PAW DFT in VASP 6.6.1, with static nuclei and a 600 eV cutoff, on a neutral periodic film of Hf16O32 with 14 Å of vacuum and a dipole correction. It was cut from the crystal's r²SCAN+rVV10 structure (indexed on a cell of 5.087, 5.183 and 5.249 Å at 90.0°, 99.3° and 90.0°), with a face of 5.087 × 7.377 Å at 83.4°. Energies are on a 3×1 k-mesh that is shifted off Γ. Levels are on a 2×2 one with Γ, which can miss a band's edge, and so are HSE06's energies, as differences from r²SCAN+rVV10's. One-shot HSE06 is HSE06's energy and levels on r²SCAN+rVV10's orbitals, without self-consistency. There is no vibrational energy, substrate or electrode. It began as the film that was found at that lattice with the help of the learned potential PET-MAD, whose search is in its own record, and r²SCAN+rVV10 then relaxed its atoms and its face's cell, with steps from PET-MAD. Areas are those before that, and its bonds are compared with the crystal's with that strain undone. Every atom was free, with no symmetry. The other functionals' values are single points on that structure and on its crystal's. By our own marks, a film keeps its phase if at most a twentieth of its middle layers' bonds break, as few are new, and as vectors they lie within 0.42 Å of the crystal's on average. A bond that moves by over 1.2 Å counts as broken.", "known_errors": ["r²SCAN+rVV10's bare surface energies, as means over Wulff shapes, against 17 measured on oxides, nearly all by calorimetry on powders: 28% off on average (our mark is 25%), and 7 are too large in size; the changes between them are 79% off (mark 50%), and 37 of 49 go the right way. This missed our marks. The measurements disagree too: monoclinic ZrO2 has 3.45 J/m² by its heat of solution (Radha et al., 2009), and 1.93 by that of adsorbing water (Drazin and Castro, 2015).", "r²SCAN+rVV10's shifts of the outer atoms, against 18 from diffraction on TiO2, Al2O3, MgO and ZnO: 64% off on average (our mark is 40%), and 12 are too large in size; 16 of 18 have the right sign. This missed our marks.", "The crystals' ionisation energies in HSE06, one-shot or self-consistent, against 9 from photoemission on oxides and GaN: 7% off on average (our mark is 10%), and 3 are too large in size; the changes between them are 71% off (mark 50%), and 24 of 27 go the right way. This missed our marks.", "A search with twice the effort, from another seed, found a lower form, by over 0.02 J/m², in 0 of 40 bare films that keep their phase. The largest gain was 0.00 J/m², or 0% of their mean surface energy.", "The records give the forms so found, but a film with no such start may have missed as much.", "In PBEsol, Quantum ESPRESSO's energies for each area differ from VASP's by 1.1% on average, in 82 of our bare films.", "On average over the 348 of our bare HfO2 films that had both, one-shot HSE06 differs from self-consistent HSE06 by 0.3% in the energy for each area, +0.05 eV (+0.6%) in the ionisation energy and +0.13 eV (+2.5%) in the gap.", "Another code, our DFT code, with its own PAW files, puts the polar, antipolar and tetragonal crystals' r²SCAN+rVV10 energies over the monoclinic's within 2.1 meV per cation of VASP's, and within 3.5%."], "thickness_at_the_crystal's_density_nm": 1.47, "r²SCAN+rVV10_phase": "Of the 78 bonds that its middle has as cut, it has broken 0, and it has made 0 new. As vectors they lie 0.06 Å from the crystal's. The coordination there is 6.8. So it keeps its phase.", "energies": {"about": "The film's energy over that of its crystal, for the area of its two faces, so it's their mean.", "surface_energy_J_per_m2": {"r²SCAN+rVV10": 1.96, "r²SCAN": 1.727, "PBEsol": 1.612, "LDA": 1.809, "one-shot HSE06": 1.588, "HSE06": 1.583, "spread_as_percent_of_the_main_value": 19}, "the_compound's_usual_phase": "monoclinic (P2₁/c)", "the_film's_energy_over_that_phase's_crystal_meV_per_cation": {"r²SCAN+rVV10": 570.0, "r²SCAN": 502.3, "PBEsol": 468.8, "LDA": 526.2, "one-shot HSE06": 461.8, "HSE06": 460.4}}, "r²SCAN+rVV10_stress": {"principal_strains_percent": [1.26, -1.29], "energy_gained_by_freeing_the_lattice_meV_per_cation": 6.9}, "levels_eV": {"the_top's_vacuum_over_the_bottom's": {"r²SCAN+rVV10": -0.01, "r²SCAN": -0.01, "PBEsol": -0.01, "LDA": -0.01, "HSE06": -0.01}, "about_the_edges": "Against the vacuum beside each face. The film's own edges are its last filled and first empty levels, wherever in the film they lie. The crystal's edges are those of the bulk, placed by the mean potential at the middle layers' cations, so they leave out surface states and confinement.", "the_film's_own_edges": {"r²SCAN+rVV10": {"top": {"ionisation_energy": 6.41, "electron_affinity": 1.87}, "bottom": {"ionisation_energy": 6.42, "electron_affinity": 1.88}, "gap": 4.53}, "one-shot HSE06": {"top": {"ionisation_energy": 7.15, "electron_affinity": 1.62}, "bottom": {"ionisation_energy": 7.16, "electron_affinity": 1.63}, "gap": 5.53}, "HSE06": {"top": {"ionisation_energy": 7.08, "electron_affinity": 1.68}, "bottom": {"ionisation_energy": 7.08, "electron_affinity": 1.69}, "gap": 5.4}}, "the_crystal's_edges": {"r²SCAN+rVV10": {"top": {"ionisation_energy": 6.44, "electron_affinity": 1.89}, "bottom": {"ionisation_energy": 6.45, "electron_affinity": 1.89}, "gap": 4.56}, "one-shot HSE06": {"top": {"ionisation_energy": 7.18, "electron_affinity": 1.42}, "bottom": {"ionisation_energy": 7.18, "electron_affinity": 1.43}, "gap": 5.75}, "HSE06": {"top": {"ionisation_energy": 7.11, "electron_affinity": 1.45}, "bottom": {"ionisation_energy": 7.11, "electron_affinity": 1.46}, "gap": 5.65}}}, "r²SCAN+rVV10_structure": {"about": "Coordinations are Hoppe's effective ones, with their weighted bond lengths. An anion's charge is Bader's, with its hydrogens'. A face's anions are those down to 1.2 Å under its outer layer of cations.", "space_group_within_0.05_A": "P-1", "its_cut_leaves_two_like_faces": true, "the_crystal": {"coordination": 6.8, "bond_A": 2.125, "bader_charge_e": 2.65, "anions": ["4 O on 3 cations at 2.08 Å, -1.30 e", "4 O on 4 cations at 2.19 Å, -1.35 e"]}, "layers_of_cations_from_the_top": {"coordination": [5.3, 6.4, 6.8, 6.8, 6.8, 6.8, 6.4, 5.3], "bond_A": [2.061, 2.118, 2.124, 2.127, 2.127, 2.124, 2.118, 2.061], "bader_charge_e": [2.58, 2.64, 2.65, 2.65, 2.65, 2.65, 2.64, 2.58]}, "spacings_between_them_A": [1.249, 2.276, 1.473, 2.178, 1.473, 2.276, 1.249], "their_changes_from_the_crystal's_percent": [-18.1, 6.3, -3.3, 1.8, -3.3, 6.3, -18.1], "each_face's_anions_and_any_foreign_ones_inside": {"top": ["1 O on 2 cations at 1.97 Å, -1.21 e", "4 O on 3 cations at 2.11 Å, -1.32 e"], "bottom": ["1 O on 2 cations at 1.97 Å, -1.21 e", "4 O on 3 cations at 2.11 Å, -1.32 e"]}, "cell_A": [[5.151, 0.001, 0.0], [0.861, 7.233, 0.0], [0.0, 0.0, 27.4]], "fractional_positions": {"O": "0.2495 0.4936 0.7439; 0.8194 0.1279 0.7389; 0.7429 0.6480 0.7335; 0.2358 0.8549 0.7070; 0.3948 0.1678 0.6966; 0.9058 0.3683 0.6679; 0.7976 0.8825 0.6624; 0.4345 0.5105 0.6570; 0.3104 0.9949 0.6105; 0.9433 0.6261 0.6040; 0.8421 0.1412 0.5992; 0.3407 0.3415 0.5685; 0.4911 0.6631 0.5646; 0.9866 0.8658 0.5341; 0.8865 0.3809 0.5300; 0.5164 0.0074 0.5235; 0.3988 0.4972 0.4765; 0.0285 0.1237 0.4700; 0.9286 0.6388 0.4659; 0.4239 0.8415 0.4354; 0.5746 0.1631 0.4314; 0.0732 0.3633 0.4008; 0.9718 0.8784 0.3960; 0.6048 0.5098 0.3895; 0.4805 0.9938 0.3430; 0.1173 0.6220 0.3376; 0.0093 0.1361 0.3321; 0.5200 0.3366 0.3034; 0.6793 0.6494 0.2930; 0.1722 0.8564 0.2665; 0.0956 0.3765 0.2611; 0.6656 0.0109 0.2561", "Hf": "0.5971 0.9210 0.7233; 0.5910 0.3884 0.7210; 0.0772 0.6181 0.6854; 0.0682 0.0923 0.6677; 0.6743 0.4224 0.5996; 0.6766 0.8782 0.5874; 0.1537 0.1258 0.5449; 0.1579 0.5852 0.5346; 0.7573 0.9194 0.4654; 0.7615 0.3788 0.4551; 0.2386 0.6264 0.4126; 0.2408 0.0821 0.4004; 0.8469 0.4121 0.3323; 0.8378 0.8862 0.3146; 0.3240 0.1160 0.2790; 0.3179 0.5834 0.2767"}}, "run_times": ["a crystal's r²SCAN+rVV10 relaxation in VASP, with steps from PET-MAD (12 atoms): 473 s on 16 vCPUs (AMD EPYC).", "a search of the faces with the learned potential PET-MAD, 3 runs (48 atoms): 98 to 178 s each on 16 vCPUs (AMD EPYC, Intel Xeon).", "a film's r²SCAN+rVV10 relaxation in VASP, with steps from PET-MAD, 2 runs (48 atoms): 456 to 982 s each on 16 vCPUs (AMD EPYC).", "relaxations with the learned potential PET-MAD, 3 runs (48 atoms): 20 to 37 s each on 8 vCPUs (AMD EPYC).", "a film's single points in VASP, in r²SCAN+rVV10, r²SCAN, PBEsol and the LDA, with Bader's charges by critic2 (48 atoms): 687 s on 16 vCPUs (AMD EPYC).", "a film's one-shot HSE06 single point in VASP, after one in r²SCAN+rVV10 (48 atoms): 782 s on 16 vCPUs (AMD EPYC).", "a film's HSE06 single point in VASP, after one in r²SCAN+rVV10 (48 atoms): 4,904 s on 32 vCPUs (Intel Xeon).", "a crystal's single points in VASP, in r²SCAN+rVV10, r²SCAN, PBEsol and the LDA, with Bader's charges by critic2 (12 atoms): 224 s on 8 vCPUs (AMD EPYC).", "a crystal's one-shot HSE06 single point in VASP, after one in r²SCAN+rVV10, 2 runs (12 atoms): 135 to 172 s each on 8 vCPUs (AMD EPYC).", "a crystal's HSE06 single point in VASP, after one in r²SCAN+rVV10, 2 runs (12 atoms): 583 to 598 s each on 32 vCPUs (AMD EPYC).", "a crystal's single points in VASP, in r²SCAN+rVV10, r²SCAN, PBEsol and the LDA, with Bader's charges by critic2 (12 atoms): 176 s on 16 vCPUs (AMD EPYC)."]}